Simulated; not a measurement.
{"material": "amorphous Si₃₄Se₃₇Te₂₉", "nominal_atomic_percent": {"Se": 37.0, "Si": 34.0, "Te": 29.0}, "how_its_cells_were_made": "A learned potential (a NEP) cooled 6 melts of about 100 atoms (starting temperature 1200 K) at 0.7 K/ps, under 0.3 GPa, and another, PET-MAD, annealed them. VASP, in r²SCAN+rVV10 without spin, then relaxed each glass's atoms and volume at 0 K. The melts were cooled under a load, which was chosen to bring six trial glasses near their measured densities. So fast a quench leaves more disorder than a real glass has, and the composition may really crystallise or unmix.", "cell": "Number 2 of 6. One cell's values scatter about the glass's.", "atoms_in_the_cell": {"Se": 37, "Si": 34, "Te": 29}, "structure": {"method": "A learned potential's quench, last relaxed in r²SCAN+rVV10 by our DFT code.", "cubic_cell_side_angstrom": 14.9, "positions_angstrom": {"Se": [[7.97, 14.11, 4.12], [11.88, 6.3, 3.2], [9.2, 2.57, 7.37], [2.63, 11.68, 6.94], [5.15, 11.28, 4.68], [0.41, 14.52, 0.19], [7.8, 8.33, 14.35], [4.8, 5.87, 14.43], [14.07, 11.96, 6.44], [8.33, 4.73, 0.27], [4.72, 11.01, 10.27], [9.45, 12.44, 0.12], [8.79, 5.69, 5.2], [3.74, 8.29, 7.68], [11.46, 2.92, 10.07], [6.93, 7.45, 10.97], [0.67, 13.19, 9.72], [9.5, 6.05, 9.12], [1.1, 1.91, 9.31], [12.98, 0.38, 7.94], [1.59, 14.9, 6.42], [9.88, 2.26, 3.55], [11.46, 5.08, 13.42], [7.08, 12.72, 7.52], [12.33, 12.02, 13.07], [6.24, 11.95, 1.41], [12.12, 11.92, 9.58], [4.64, 9.98, 13.75], [4.03, 13.65, 13.94], [2.15, 7.13, 2.12], [6.69, 2.81, 4.8], [3.31, 3.19, 6.52], [7.21, 8.91, 6.91], [10.63, 13.32, 6.28], [8.82, 11.53, 11.4], [4.38, 0.4, 4.42], [0.14, 4.68, 4.55]], "Si": [[13.53, 14.65, 1.64], [8.88, 3.39, 5.25], [9.09, 9.92, 6.11], [9.88, 12.41, 9.59], [4.13, 10.47, 8.13], [1.32, 5.03, 2.61], [2.12, 7.81, 9.18], [11.55, 11.5, 0.26], [7.36, 5.53, 9.79], [4.65, 2.82, 10.15], [9.05, 4.85, 12.93], [3.34, 14.52, 2.53], [10.14, 12.74, 12.88], [13.23, 4.43, 3.13], [12.38, 7.17, 12.73], [4.14, 6.05, 1.71], [12.68, 4.16, 11.56], [9.21, 11.9, 7.41], [6.87, 6.48, 0.39], [0.29, 0.05, 8.3], [3.86, 4.35, 8.44], [8.63, 7.21, 12.53], [5.05, 13.88, 1.08], [10.99, 6.28, 5.32], [12.14, 2.33, 3.11], [10.51, 4.16, 8.37], [6.0, 10.86, 6.77], [3.42, 9.89, 11.82], [6.46, 0.86, 3.57], [2.75, 1.41, 7.78], [6.97, 12.11, 3.58], [12.46, 13.08, 7.63], [3.09, 11.58, 14.3], [0.7, 11.56, 8.12]], "Te": [[6.01, 5.41, 7.68], [12.41, 4.85, 6.85], [1.69, 12.81, 3.34], [2.01, 1.38, 1.21], [13.69, 8.34, 14.53], [13.86, 0.7, 3.96], [12.85, 12.28, 2.21], [0.07, 9.34, 9.2], [11.74, 1.35, 0.8], [1.36, 11.16, 12.52], [6.98, 3.45, 11.16], [4.86, 0.62, 8.91], [3.01, 7.45, 11.48], [3.52, 3.82, 2.76], [2.42, 10.76, 1.67], [14.18, 2.38, 12.5], [3.48, 2.22, 12.36], [6.15, 7.15, 2.71], [11.21, 8.59, 6.4], [1.59, 5.53, 8.31], [11.37, 9.05, 0.87], [1.53, 4.05, 12.7], [14.47, 4.36, 0.94], [9.37, 14.88, 9.67], [13.95, 6.24, 10.97], [8.98, 10.56, 3.65], [6.41, 1.12, 1.06], [9.89, 0.28, 12.37], [10.61, 8.61, 11.77]]}}, "density": {"method": "The volume that VASP's r²SCAN+rVV10 gave after the learned potential's quench.", "known_error": "It was about 4% under the measured density in 32 chalcogenide glasses and films.", "g_per_cm3": 3.8}, "thermal_conductivity": {"method": "Calculated by the harmonic theory of Allen and Feldman, in r²SCAN+rVV10 without spin, by our plane-wave PAW DFT code. That relaxed the cell's atoms again at its volume, to 0.003 eV/Å, and found its force constants by perturbation theory, at 300 eV and Γ. They were interpolated to 4×4×4 wavevectors, with the long-ranged forces of the Born charges. A mode's diffusivity sums its couplings to the others by the heat flux, and we gave that sum's delta function a Gaussian's standard deviation of 0.44 meV, which is four spacings of the lower half of the modes. The modes have Bose–Einstein statistics, and the structure is frozen at every temperature. Anharmonicity, the long free paths of sound waves, any electrons' heat and a film's interfaces are left out.", "known_error": "It usually reads low, and it failed its check on changes. For about 35 chalcogenide glasses and films at room temperature, it gave a median of about 0.75 of the measured value, and 0.6 to 1.15 for eight in ten. Most bulk selenides read about 0.7, as did Ge₂Sb₂Te₅, the best-measured film, while one laboratory's films and two Te-rich glasses mostly read high. It followed the changes among bulk Ge–Ga–Se glasses, but among like tellurides it did worse than assuming none. Other temperatures are unchecked, and many such glasses soften or crystallise below 600 K.", "at_300_k_w_per_m_k": 0.134, "along_x_y_and_z_at_300_k_w_per_m_k": [0.166, 0.126, 0.11], "by_temperature_w_per_m_k": {"100 K": 0.112, "150 K": 0.122, "200 K": 0.128, "250 K": 0.131, "300 K": 0.134, "400 K": 0.136, "500 K": 0.138, "600 K": 0.139}}, "dielectric_response": {"method": "Perturbation theory in r²SCAN+rVV10 by our DFT code, on one shifted k-point, with the ions' part from the harmonic modes at Γ. One soft mode can dominate that part in a cell.", "known_error": "These weren't checked against measurements, and defect levels in a quenched cell's gap can inflate them. In 99 chalcogenide cells the electronic constant was a median 6% above that of a method in VASP, and the static one 9%.", "electronic_dielectric_constant": 6.15, "static_dielectric_constant": 7.56, "mean_born_charges_e": {"Se": -1.32, "Si": 2.0, "Te": -0.66}}, "run_times": ["r²SCAN+rVV10 relaxation, perturbation theory with a field and Allen–Feldman sums in our DFT code (100 atoms): 900 s on 16 vCPUs (AMD EPYC)."]}